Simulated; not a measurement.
{"formula": "Sc2CO", "space_group": "Pmmn", "property": "optical response and colour of a metal", "method": {"name": "r²SCAN", "program": "dft", "known_error": "In our tests on 21 metals, its reflectance near 633 nm missed the measured one by 4 percentage points in the median, but by 19 to 28 in copper, TiN and AuAl₂, and in an earlier test by 38 in VN."}, "notes": ["The spectrum is that of independent particles, without local fields or spin–orbit coupling. The free electrons' damping isn't calculated, but taken as 0.1 eV. The transitions between bands are smeared by 0.1 eV, and their lifetimes, which would smooth peaks and dips, are left out.", "A reflectance is a flat surface's at normal incidence, and the colour is that of its mirror reflection in daylight. They and ε are means over polarisations. The film is free-standing and has that mean ε, and the sunlight is AM1.5G. The sphere is far smaller than the wavelength, and a value for a range is a mean over photon energy."], "caution": "Some of these results are doubtful; see the notes after them.", "values": {"unscreened_plasma_energy_of_free_electrons_eV": null, "polarisation_of_plasmon_and_onset": "none, as they are those of the mean ε", "lowest_plasmon_eV": null, "interband_onset_eV": 0.44, "reflectance_percent": {"450 nm": 29, "550 nm": 32, "633 nm": 33, "650 nm": 34}, "permittivity_at_633_nm": {"ε1": 7.8, "ε2": 8.3}, "interband_ε2": {"0.5 eV": 1.7, "0.75 eV": 6.7, "1 eV": 10, "1.25 eV": 9.1, "1.5 eV": 8.5, "2 eV": 8.2, "3 eV": 6.3, "5 eV": 7.0}, "colour_CIELAB": {"L*": 63, "a*": 0, "b*": 4, "C*": 4}, "sunlight_absorbed_by_an_opaque_piece_percent": 66, "daylight_through_a_10_nm_film_percent": 46, "width_of_hyperbolic_range_eV": 0.0, "absorption_of_a_small_sphere_in_water_um2_per_um3": {"400 to 700 nm": 13, "700 to 1350 nm": 4.7}, "mean_interband_ε2_from_800_to_2500_nm": 7.9}, "structure": {"origin_choice": 2, "cell": {"a": 3.237, "b": 4.546, "c": 6.503}, "sites": [["Sc", "2a", 0.25, 0.25, 0.1176], ["Sc", "2a", 0.25, 0.25, 0.6343], ["C", "2b", 0.25, 0.75, 0.1358], ["O", "2b", 0.25, 0.75, 0.6171]], "relaxed_in": "r²SCAN", "starting_structure": "a calculated one from the Alexandria database"}, "ground_state": {"method": "r²SCAN", "program": "dft", "energy_above_hull_meV_per_atom": 24, "magnetic_order": "none"}, "notes_on_the_results": {"notes": ["In this method it is a semimetal, whose few free carriers depend on how the Fermi level is smeared. Their plasma energy comes out about 0.5 eV (0.6 along a, 0.5 along b and 0.4 along c), which is too rough to count as a value, and the plasmon gets none either.", "Up to 8 eV, the mean ε₂ of the transitions between bands has local peaks of 10 at 1.0 eV and 7.8 at 5.6 eV. It first reaches 1 at 0.44 eV.", "At 633 nm, depending on the polarisation, it reflects 33% along a, 35% along b and 31% along c, a contrast of 4 points.", "The absorption of a small sphere of it in water has no strong, clear peak between 0.5 and 5 eV, but rises to 35 μm² per μm³ by 5 eV. The sphere's plasmon needs ε₁ near −3.5 and a small ε₂.", "From 6.90 eV to 7.20 eV, ε₁ is negative for one polarisation and positive for another, and that is the widest of several such stretches. But to count as hyperbolic it has to be larger in size than ε₂ in both, and no such range is 0.05 eV wide. Within that stretch it comes nearest at 7.04 eV, where ε is −0.65 + 5.4i along a, 2.7 + 3.3i along b and 0.37 + 5.3i along c.", "The remaining notes are on the crystal's structure and ground state.", "The crystal lies 24 meV per atom above another structure of this formula, one from our own calculations in space group I4_1/amd.", "The ground state's bands, in r²SCAN, touch or overlap only slightly, and that functional can close a real gap."]}, "run_times": {"this_property": ["r²SCAN single point with independent-particle optics (8 atoms, 600 k-points, 300-point k-mesh for the optics, 84 bands, k·p interpolation between the k-points): 34 s on 4 vCPUs (AMD EPYC)."]}}